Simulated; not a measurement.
{"reaction": "Zn(SiCl3)Cl → ZnCl + SiCl3", "what": "Loss of SiCl3 from chloro(trichlorosilyl)zinc as a radical, in the gas", "ligands": {"SiCl3": "trichlorosilyl"}, "about": "Each species is calculated as one uncharged molecule in vacuum, in its lowest form found, whatever its form in a real solid, liquid or vapour. Molecules are chosen to fill series, and some have never been made.", "series": ["Loss of X from ZnClX as a radical, in the gas"], "method": {"program": "The DFT code, in Gaussian basis sets, with all electrons and scalar relativity (X2C).", "structures": "Shapes, conformers and spins were searched with the learned potential OrbMol-v2. The lowest few of each spin were then relaxed in PBE0-D3(BJ), which also gave the harmonic vibrations. That used x2c-TZVPPall on C and H, and the energies' basis on other atoms.", "energies": "Single points on those structures, each with a search for lower electronic states, in x2c-TZVPPall (quadruple zeta from K on) with added diffuse functions, and with no counterpoise correction. Open shells are unrestricted, and so is a singlet where that lowers it. Each species has the spin that is lowest in ωB97M-V, which is the main method. ωB97M(2) is a double hybrid.", "CCSD(T)": "On restricted Hartree–Fock orbitals, in x2c-TZVPPall, plus MP2's change on going to x2c-QZVPPall with added diffuse functions. Hf to Hg instead have cc-pwCVTZ-PP and cc-pwCVQZ-PP, with core potentials. The valence is correlated, with any shells just under it, and the rest is frozen. It isn't extrapolated to a complete basis.", "thermal_terms": "An ideal gas at 1 bar, of rigid rotors with PBE0-D3(BJ)'s unscaled harmonic vibrations. The entropy of modes under about 100 cm⁻¹ is damped by Grimme's formula. Only one conformer counts, so entropies and free energies of floppy molecules are rough. All the methods share these terms, and the spin–orbit shift.", "charges_and_bond_orders": "Intrinsic charges and spin populations come from the DFT code's own form of intrinsic atomic orbitals, and bond orders are Wiberg–Mayer indices in similar orbitals.", "spin_orbit_coupling": "Only degenerate radicals' first-order lowering is counted, from their PBE0 orbitals, or for a free atom from the DFT code's built-in PBE atom."}, "check_against_measurements": "On 36 measured main-group bond enthalpies (nearly all to H, halogens or alkyls, and none of them to Ga or In), ωB97M-V is off by a mean of 10 kJ/mol (3.1%), and passes the marks that were set beforehand. Its changes between like molecules are 18% off, and 40 of the 40 clear ones have the right sign. The other methods' mean errors are PBE0-D3(BJ) 4.7% on 39, r²SCAN-D4 5.4% on 39, ωB97M(2) 3.3%, CCSD(T) 3.3% on 38. Cases that the two ωB97M functionals were probably fitted to don't count for those.", "check_of_the_search": "Of 139 random reactions that were searched again, with 2.5 times the effort and other random starts, 0 of 263 species and 2 of 32 saddles came out over 4 kJ/mol lower. The largest fall in a barrier was 41 kJ/mol (13%). The reaction enthalpies moved by a mean of 0.1 kJ/mol (0.04%). That leaves out 1 whose repeat hadn't ended.", "products_less_reactants": {"enthalpy_at_298_K_kJ_per_mol": {"ωB97M-V": 300.5, "PBE0-D3(BJ)": 283.7, "r²SCAN-D4": 277.0, "ωB97M(2)": 300.7, "CCSD(T)": 305.9}, "agreement": "The 5 values agree on its sign. They span 29 kJ/mol, or 10% of ωB97M-V's.", "its_parts_kJ_per_mol": {"ωB97M-V electronic energy": 305.2, "spin–orbit shift": 0.0, "PBE0-D3(BJ) zero-point energy": -4.3, "heating to 298 K": -0.4}, "PBE0-D3(BJ)_entropy_at_298_K_J_per_mol_K": 164, "ωB97M-V_Gibbs_energy_at_1_bar_kJ_per_mol": {"298 K": 252, "500 K": 216, "700 K": 181}, "D3(BJ)_dispersion's_part_of_PBE0's_value_kJ_per_mol": 8.1}, "the_broken_bond_in_PBE0-D3(BJ)": {"ligand": "SiCl3", "distances_Å": {"Zn–Si": 2.323}, "bond_order": 0.62, "relaxed_force_constant_N_per_m": 149, "ligand's_intrinsic_charge_e": -0.41, "ligand's_Bader_charge_e": -0.14, "electronic_energy_to_part_the_unrelaxed_fragments_kJ_per_mol": 291, "their_relaxation_afterwards_kJ_per_mol": {"the rest": -2, "the ligand": -1}}, "ceilings_on_the_rate": {"method": "A rough ceiling, as no path was searched: the equilibrium constant, times the rate at which the two products would rejoin if every collision of hard spheres 5 Å across did so, and at most kT/h. A barrier to rejoining, a change of spin or the need to line up makes the real rate lower, perhaps by powers of ten. It's the forward rate alone, in the high-pressure limit, so a small molecule at a reactor's pressure can be far slower, and a surface far faster. The rates aren't checked against measurements, and an error of 10 kJ/mol changes one 8-fold at 300 °C. The methods share their entropies, whose error can be tenfold too, and isn't in the spread.", "200 °C": {"log10_of_the_rate_per_s": {"ωB97M-V": -14.7, "PBE0-D3(BJ)": -12.8, "r²SCAN-D4": -12.1, "ωB97M(2)": -14.7, "CCSD(T)": -15.3}, "spread_across_methods_in_powers_of_ten": 3.2, "in_ωB97M-V": {"set_by": "the products' parting", "ΔH_kJ_per_mol": 299, "log10_of_the_prefactor_of_exp(−ΔH/RT)_per_s": 18.3}}, "300 °C": {"log10_of_the_rate_per_s": {"ωB97M-V": -8.9, "PBE0-D3(BJ)": -7.3, "r²SCAN-D4": -6.7, "ωB97M(2)": -8.9, "CCSD(T)": -9.4}, "spread_across_methods_in_powers_of_ten": 2.6, "in_ωB97M-V": {"set_by": "the products' parting", "ΔH_kJ_per_mol": 298, "log10_of_the_prefactor_of_exp(−ΔH/RT)_per_s": 18.2}}, "400 °C": {"log10_of_the_rate_per_s": {"ωB97M-V": -4.8, "PBE0-D3(BJ)": -3.5, "r²SCAN-D4": -3.0, "ωB97M(2)": -4.8, "CCSD(T)": -5.2}, "spread_across_methods_in_powers_of_ten": 2.2, "in_ωB97M-V": {"set_by": "the products' parting", "ΔH_kJ_per_mol": 296, "log10_of_the_prefactor_of_exp(−ΔH/RT)_per_s": 18.2}}}, "species": [{"species": "Zn(SiCl3)Cl", "name": "chloro(trichlorosilyl)zinc", "formula": "Cl4SiZn", "spin": "singlet", "starts_relaxed": {"by the learned potential": 24, "by DFT, until clearly higher": 3}, "in_PBE0-D3(BJ)": {"bonds_to_the_centre": [{"ligand": "SiCl3", "count": 1, "distances_Å": {"Zn–Si": 2.323}, "bond_order": 0.62, "relaxed_force_constant_N_per_m": 149, "ligand's_intrinsic_charge_e": -0.41}, {"ligand": "Cl", "count": 1, "distances_Å": {"Zn–Cl": 2.085}, "bond_order": 0.41, "relaxed_force_constant_N_per_m": 250, "ligand's_intrinsic_charge_e": -0.72}], "angles_degrees": {"Cl–Zn–Si": [180]}, "centre's_charge_e": {"intrinsic": 1.13, "Bader": 0.72}, "dipole_moment_D": 0.57, "highest_filled_level_eV": -8.55, "orbital_gap_eV": 6.89, "zero_point_energy_kJ_per_mol": 19.7, "entropy_at_298_K_J_per_mol_K": 400, "strongest_harmonic_infrared_bands_[cm⁻¹,km/mol]": [[120, 6], [304, 10], [435, 114], [548, 35], [577, 276]], "atoms_Å": "Zn 0.000 0.000 0.000; Cl -0.487 3.015 -1.921; Si -0.917 1.014 -1.878; Cl -0.185 0.180 -3.597; Cl -2.954 0.812 -1.903; Cl 0.820 -0.913 1.686"}}, {"species": "ZnCl", "name": "zinc monochloride", "formula": "ClZn", "spin": "doublet", "⟨S²⟩_in_ωB97M-V": 0.753, "starts_relaxed": {"by the learned potential": 8, "by DFT, until clearly higher": 1}, "in_PBE0-D3(BJ)": {"bonds_to_the_centre": [{"ligand": "Cl", "count": 1, "distances_Å": {"Zn–Cl": 2.141}, "bond_order": 0.5, "relaxed_force_constant_N_per_m": 191, "ligand's_intrinsic_charge_e": -0.76}], "centre's_charge_e": {"intrinsic": 0.76, "Bader": 0.58}, "centre's_intrinsic_spin_population": 0.76, "dipole_moment_D": 2.68, "highest_filled_level_eV": -6.67, "orbital_gap_eV": 3.07, "zero_point_energy_kJ_per_mol": 2.2, "entropy_at_298_K_J_per_mol_K": 244, "strongest_harmonic_infrared_bands_[cm⁻¹,km/mol]": [[376, 42]], "atoms_Å": "Zn 0.000 0.000 0.000; Cl 0.016 0.738 2.009"}}, {"species": "SiCl3", "name": "trichlorosilyl radical", "formula": "Cl3Si", "smiles": "Cl[Si](Cl)Cl", "spin": "doublet", "⟨S²⟩_in_ωB97M-V": 0.752}], "run_times": ["search over shapes, conformers and spins, with the learned potential OrbMol-v2, 3 runs (2 to 6 atoms): 11 to 32 s each on 4 vCPUs (AMD EPYC).", "PBE0-D3(BJ) relaxations and vibrations, in the DFT code, 3 runs (2 to 6 atoms): 14 to 508 s each on 4 vCPUs (AMD EPYC).", "single points in four functionals, with PBE0's charges and bond orders, in the DFT code, 3 runs (2 to 6 atoms): 10 to 88 s each on 4 vCPUs (AMD EPYC).", "CCSD(T) in a triple-zeta basis, and MP2 in a quadruple-zeta one, in the DFT code (6 atoms): 55 s on 16 vCPUs (AMD EPYC).", "CCSD(T) in a triple-zeta basis, and MP2 in a quadruple-zeta one, in the DFT code (2 atoms): 9 s on 4 vCPUs (AMD EPYC).", "CCSD(T) in a triple-zeta basis, and MP2 in a quadruple-zeta one, in the DFT code (4 atoms): 16 s on 8 vCPUs (AMD EPYC).", "PBE0-D3(BJ) single points of the two unrelaxed fragments, in the DFT code (2 atoms): 6 s on 4 vCPUs (AMD EPYC)."]}